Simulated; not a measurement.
{"formula": "Hf3TiO8", "space_group": "I-42m", "property": "band gap", "method": {"name": "HSE06, without phonons or spin–orbit coupling, but for the values that name the coupling", "program": "dft"}, "notes": ["The change that spin–orbit coupling makes to the gap is from HSE06 made self-consistent with it.", "Coordinates of k are in the reciprocal axes of the conventional cell."], "values": {"band_gap_eV": 5.16, "gap_type": "indirect", "valence_top_at": "zone-boundary point k = (0, 0, 1)", "conduction_bottom_at": "zone-boundary point k = (0.5, 0.5, 0)", "least_direct_gap_eV": 5.32, "least_direct_gap_at": "zone-boundary point k = (0, 0, 1)", "band_gap_with_spin_orbit_eV": 5.15, "least_direct_gap_with_spin_orbit_eV": 5.32}, "structure": {"cell": {"a": 5.012, "c": 10.408}, "sites": [["Hf", "2a", 0, 0, 0], ["Hf", "4d", 0, 0.5, 0.25], ["Ti", "2b", 0, 0, 0.5], ["O", "8i", 0.208, 0.208, 0.1572], ["O", "8i", 0.2238, 0.2238, 0.4084]], "relaxed_in": "r²SCAN", "starting_structure": "an ordered model of a disordered alloy, made by putting other elements into a structure from the Materials Project or the Crystallography Open Database and relaxing it with the learned potential PET-OMat"}, "ground_state": {"method": "r²SCAN", "program": "dft", "energy_above_hull_meV_per_atom": 35, "band_gap_eV": 3.88, "band_gap_with_spin_orbit_eV": 3.87, "magnetic_order": "none"}, "notes_on_the_results": {"on_the_method": {"known_error": "In our tests on 35 oxides of early transition metals to which it gave over 4 eV, HSE06's gap was always wider than the measured one, mostly an edge of absorption, by 1.0 eV on average."}}, "run_times": {"this_property": ["HSE06 single point with band energies (12 atoms, 75 k-points, bands at 6 k-points): 25 s on 16 vCPUs (AMD EPYC).", "HSE06 single point (12 atoms, 32 k-points): 8 s on 16 vCPUs (AMD EPYC).", "HSE06+SOC single point (12 atoms, 32 k-points): 34 s on 16 vCPUs (AMD EPYC).", "Together these used 18 vCPU-minutes."]}}